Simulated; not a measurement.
{"formula": "Y2VRu5Si2", "space_group": "P4/mbm", "property": "Mössbauer parameters", "of": {"nucleus": "99Ru"}, "method": {"name": "r²SCAN", "program": "dft", "known_error": "In our tests its isomer shifts missed 11 measured ones by 0.06 mm/s on average, of a range of 1.9."}, "notes": ["The parameters are for atoms at rest. Velocities are for the γ ray of 89.4 keV. The coupling is eQVzz, for the excited level's tabulated quadrupole moment Q of +231 mb (Stone, IAEA, INDC(NDS)-0833, 2021). A site's number counts its element's sites in the structure's order.", "The isomer shift is against Ru metal, from the density at the nucleus by a straight line that is fitted to the measured shifts of 11 sites. Four of those are complex ions, which we calculated in salts of our own choice. We haven't compared this nucleus's calculated couplings with measured ones."], "structure": {"cell": {"a": 9.929, "c": 3.17}, "sites": [["Y", "4g", 0.173, 0.673, 0], ["V", "2a", 0, 0, 0], ["Ru", "2c", 0, 0.5, 0.5], ["Ru", "8j", 0.0663, 0.2035, 0.5], ["Si", "4g", 0.3724, 0.8724, 0]], "relaxed_in": "r²SCAN", "starting_structure": "a guess, made by putting other elements into a known structure and scaling its cell"}, "values": {"sites": {"Ru1": {"isomer_shift_mm_per_s": -0.28, "quadrupole_coupling_mm_per_s": 0.48, "Vzz_1e21_V_per_m2": 6.21, "asymmetry": 0.52, "Vzz_axis": "along c"}, "Ru2": {"isomer_shift_mm_per_s": -0.24, "quadrupole_coupling_mm_per_s": -0.28, "Vzz_1e21_V_per_m2": -3.61, "asymmetry": 0.45, "Vzz_axis": "at right angles to c"}}, "mean_isomer_shift_mm_per_s": -0.25}, "ground_state": {"method": "r²SCAN", "program": "dft", "energy_above_hull_meV_per_atom": 8, "magnetic_order": "none"}, "notes_on_the_results": {"notes": ["By Löwdin's projections, Ru1's d orbitals hold 7.56 electrons, and dxy + dx²−y² − (dxz + dyz)/2 − dz² is +0.16, with z along the axis of Vzz; Ru2's d orbitals hold 7.47 electrons, and dxy + dx²−y² − (dxz + dyz)/2 − dz² is −0.19, with z along the axis of Vzz. These counts move charge from anions to cations, so they compare only between sites with like neighbours, and to about 0.03 electron. A positive imbalance makes Vzz more positive, but uneven p orbitals, which aren't counted, often outweigh it."]}, "run_times": {"this_property": ["r²SCAN single point with electric field gradients, 2 runs (20 atoms): 25 s (288 k-points) and 38 s (600 k-points) on 16 vCPUs (Intel Xeon).", "r²SCAN single point (20 atoms, 288 k-points): 26 s on 16 vCPUs (Intel Xeon).", "Together these used 24 vCPU-minutes."]}}